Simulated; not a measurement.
{"formula": "Lu2V2O7", "space_group": "P1", "property": "effective masses", "method": {"name": "r²SCAN+U without spin–orbit coupling or phonons, as the bare bands' conductivity masses, averaged over each edge's carriers at 300 K", "program": "The DFT code and BoltzTraP2 26.3.1"}, "notes": ["A carrier's mass is the harmonic mean over directions.", "The distance to the next band is the least at one k-point, among the states within 0.1 eV of the edge.", "A density-of-states mass is that of one band with both spins which would hold as many carriers.", "r²SCAN puts lutetium's filled 4f level too high, so it may form the valence top here or mix into it, where a real crystal's doesn't.", "The moments are held in their order, which a real crystal may have lost at 300 K. Another order, even of nearly the same energy, can halve or double a heavy mass.", "These masses can depend strongly on the U, and with the same U two codes differed by a quarter in one of our tests. Real carriers in such a crystal may hop as small polarons, which are left out.", "Coordinates of k are in the reciprocal axes of the conventional cell.", "The remaining notes are on the crystal's structure and ground state.", "The crystal's structure is within 0.1 Å of space group P-1.", "In our tests on oxides, the gap in r²SCAN with a U missed measured ones by 0.5 eV on average, and was about as often too wide as too narrow.", "r²SCAN+U can choose the wrong magnetic order, or give one to a crystal that really has none.", "With a U, an order of the d orbitals can distort a crystal far more than it really does."], "caution": "Some of these results are doubtful; see the notes after them.", "values": {"electron_mass_mₑ": 7.7, "electron_masses_by_direction_mₑ": {"at 25° from the normal to the bc plane": 5.4, "at 12° from [11−1]": 6.8, "at 16° from [011]": 18}, "electron_density_of_states_mass_mₑ": 7.3, "effective_density_of_conduction_states_at_300_K_per_cm3": 4.9e+20, "conduction_bottom_at": "zone-boundary point k = (0, 0.5, 0.5)", "distance_to_the_next_conduction_band_of_its_spin_eV": 0.06, "distance_to_the_conduction_bottom_of_the_other_spin_eV": 0.69, "hole_mass_mₑ": 3.0, "hole_masses_by_direction_mₑ": {"at 6° from [10−1]": 1.4, "at 9° from the normal to the ac plane": 4.8, "at 19° from [101]": 11}, "hole_density_of_states_mass_mₑ": 2.2, "effective_density_of_valence_states_at_300_K_per_cm3": 8.5e+19, "valence_top_at": "zone-boundary point k = (0.5, 0.5, 0.5)", "distance_to_the_next_valence_band_of_its_spin_eV": 0.02, "distance_to_the_valence_top_of_the_other_spin_eV": 2.58}, "structure": {"cell": {"a": 5.667, "b": 7.197, "c": 8.057, "alpha": 84.3, "beta": 81.08, "gamma": 70.83}, "sites": [["Lu", "1a", 0, 0, 0], ["Lu", "1a", 0.0175, 0.4924, 0.5005], ["Lu", "1a", 0.6219, 0.8105, 0.8109], ["Lu", "1a", 0.64, 0.3031, 0.3127], ["V", "1a", 0.0523, 0.4843, 0.0976], ["V", "1a", 0.0926, 0.9655, 0.5633], ["V", "1a", 0.5417, 0.3391, 0.7522], ["V", "1a", 0.5778, 0.8231, 0.2194], ["O", "1a", 0.2412, 0.9524, 0.7467], ["O", "1a", 0.2643, 0.4499, 0.2603], ["O", "1a", 0.3076, 0.4206, 0.9065], ["O", "1a", 0.3347, 0.8804, 0.4043], ["O", "1a", 0.3751, 0.8512, 0.0591], ["O", "1a", 0.3978, 0.3476, 0.5732], ["O", "1a", 0.7085, 0.0951, 0.8165], ["O", "1a", 0.709, 0.5104, 0.7255], ["O", "1a", 0.7201, 0.0097, 0.2338], ["O", "1a", 0.7596, 0.5721, 0.3053], ["O", "1a", 0.8716, 0.737, 0.0092], ["O", "1a", 0.9143, 0.2884, 0.0838], ["O", "1a", 0.9286, 0.7866, 0.5938], ["O", "1a", 0.9301, 0.2119, 0.4943]], "relaxed_in": "r²SCAN+U (U = 1 eV on V)", "starting_structure": "a calculated one from the Alexandria database"}, "ground_state": {"method": "r²SCAN+U", "program": "dft", "energy_above_hull_meV_per_atom": 58, "magnetic_order": "ferromagnetic", "kind_of_order_is_decided_in_this_method": false}, "notes_on_the_results": {"notes": ["The gap of these bands, 0.67 eV, is well under HSE06's, 1.70, but HSE06 can overstate the gaps of such compounds, so either may be the nearer.", "The remaining notes are on the crystal's structure and ground state.", "The crystal's relaxation began in space group C2/m with 11 atoms in the primitive cell, and didn't keep that symmetry.", "Another structure of this formula, one from the Materials Project in space group Fd-3m, lies 23 meV per atom below the crystal.", "The magnetic order is undecided, since the lowest states are too close to rank with confidence.", "The gap depends on the order: in r²SCAN+U and on the same k-points, another state, with opposed spins and no net moment, has a gap that is 0.13 eV wider."], "on_the_method": {"known_error": "We have no test on magnets or on bands as narrow as its electrons' and holes', whose masses depend strongly on the functional and the U, and whose real carriers often hop as small polarons."}}, "run_times": {"this_property": ["r²SCAN+U single point with band energies, 5 runs (22 atoms, 140 k-points, spin-polarised): from 1.7 min (bands at 98 k-points) to 2.9 min (bands at 320 k-points) on 16 vCPUs (AMD EPYC), summing to 11 min.", "BoltzTraP2, band interpolation and Boltzmann transport (22 atoms, 8 bands, 528 irreducible k-points): 10 s on 4 vCPUs (AMD EPYC).", "Together these used 3.0 vCPU-hours."]}}